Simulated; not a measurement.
{"material": "amorphous Al₅₆Ca₂₅Ge₁₉ oxide", "family": "silicate glasses and oxynitrides", "design": {"base": "Al", "second": "Ge", "second_percent": 19, "third": "Ca", "third_percent": 25, "fourth": null, "fourth_percent": 0, "nitrogen": 0}, "nominal_atomic_percent": {"Al": 22.67, "Ca": 10.12, "Ge": 7.69, "O": 59.51}, "method": "The learned potential PET-MAD-S 1.6 cooled 6 melts of about 99 atoms (starting temperature 3200 to 3900 K) at 70 to 86 K/ps, with its pressure corrected to DFT's, to 45% of their starting temperature, and then to 300 K in a few ps. r²SCAN+rVV10 then relaxed each glass's atoms and volume at 0 K. Springs kept the hot anions from pairing. So fast a quench leaves more disorder than a real glass has, and the composition may really crystallise or unmix. VASP then calculated the cells in r²SCAN+rVV10 at one k-point, without spin. A cell counts as relaxed if no force is over 0.15 eV/Å. A learned potential proposes how the ions follow a strain or a field, and directions in which it slides are pinned. That can leave one cell's modulus a fifth too high. The moduli are Voigt's averages, an upper bound. Neighbours are counted within 1.32 times the cation's usual distance to its three nearest anions, and their means are over the cations. The mean bond length averages each kind of bond's median. The formation energy is from the elements' crystals and molecules, whose runs had their own cutoff and k-meshes, with no correction. The electrons' responses are plain r²SCAN's. The spectrum is of independent electrons on a finer mesh, with the empty bands raised by HSE06's shift. Tauc's line is fitted where α is 30,000 to 200,000 per cm, and no gap is given where it ends well below the cells' lowest transitions. The index is at 633 nm, from ε∞ in a finite field, with that spectrum's dispersion.", "check_against_measurements": {"summary": "Against measurements on dense films and bulk glasses of oxides and oxynitrides, this method's mean error, and its root-mean-square error in a change, were: density 1% low and 5% (45 cases); Young's modulus 18% low and 21% (29 cases); index 1% high and 3% (34 cases); dielectric constant κ 3% low and 37% (76 cases); Tauc gap 13% low and 23% (31 cases, and 1 with no value). Over amorphous materials of all sorts, they were 1% high and 2% for 50 bond lengths, and 1% high and 13% for 53 coordination numbers. No formation energy or thermal conductivity was compared.", "properties": {"density": {"bar": "met", "least_change_taken_as_resolved": "12%"}, "Young's modulus": {"bar": "missed, with an error in a change of 21% (23% among films), against a bar of 11% and 64% for predicting no change", "least_change_taken_as_resolved": "26%"}, "refractive index": {"bar": "missed, with an error in a change of 4.1% among films, against a bar of 3.5% and 19% for predicting no change", "least_change_taken_as_resolved": "7%"}, "dielectric constant κ": {"bar": "missed, with an error in a change of 37% (45% among films), against a bar of 15% and 90% for predicting no change", "least_change_taken_as_resolved": "57%"}, "Tauc gap": {"bar": "missed, with an error in a change of 23%, against a bar of 9% and 39% for predicting no change", "least_change_taken_as_resolved": "26%"}, "mean bond length": {"bar": "missed, with an error in a change of 2.7% among films, against a bar of 2% and 22% for predicting no change", "least_change_taken_as_resolved": "4%"}, "mean coordination number": {"bar": "missed, with an error in a change of 13% (15% among films), against a bar of 10% and 69% for predicting no change", "least_change_taken_as_resolved": "17%"}}}, "density_g_per_cm3": {"mean": 3.319, "standard_error": 0.06, "cells": 6}, "youngs_modulus_gpa": {"mean": 97.223, "standard_error": 7.952, "cells": 6}, "refractive_index": {"mean": 1.693, "standard_error": 0.017, "cells": 4}, "static_dielectric_constant": {"mean": 9.063, "standard_error": 0.575, "cells": 4}, "tauc_gap_ev": {"mean": 5.177, "standard_error": 0.089, "cells": 4}, "mean_coordination": {"mean": 4.838, "standard_error": 0.054, "cells": 6}, "mean_bond_length_angstrom": {"mean": 1.997, "standard_error": 0.001, "cells": 6}, "formation_energy_ev_per_atom": {"mean": -2.943, "standard_error": 0.008, "cells": 6}, "reuss_lower_bound_on_youngs_modulus_gpa": 85.737, "neighbours": {"Al": {"O": {"number": 4.254, "median_distance_angstrom": 1.777}}, "Ca": {"O": {"number": 6.6, "median_distance_angstrom": 2.425}}, "Ge": {"O": {"number": 4.239, "median_distance_angstrom": 1.772}}, "O": {"Al": {"number": 1.615, "median_distance_angstrom": 1.777}, "Ca": {"number": 1.122, "median_distance_angstrom": 2.425}, "Ge": {"number": 0.552, "median_distance_angstrom": 1.772}}}, "spectrum": {"note": "Near and below the gap it includes the defect states that so fast a quench leaves.", "photon_energy_ev": [4.2, 4.7, 5.2, 5.7, 6.2, 6.7, 7.2, 7.7, 8.2], "epsilon_2": [0.0, 0.002, 0.025, 0.081, 0.244, 0.457, 0.725, 1.028, 1.315]}, "notes_on_the_results": {"remarks": ["HSE06's highest filled and lowest empty levels at Γ, which may be a defect's, lie 5.24, 4.87, 4.63, 5.00 eV apart in the cells. It puts the six levels on each side of the gap 1.24 eV further apart, on average, than r²SCAN does.", "Tauc's line is fitted to the cells' mean r²SCAN spectrum of independent electrons, raised by that much, where α is 30,000 to 200,000 cm⁻¹. α first reaches 10,000 cm⁻¹ at 5.65 eV and 100,000 cm⁻¹ at 6.90 eV.", "The cells' own indices are 1.651, 1.677, 1.721, 1.723, and those cells' mean density is 3.321 g/cm³."]}, "run_times": ["melt and quench on the learned potential PET-MAD-S 1.6 (with VASP's single points, to correct its pressure), 6 runs (96 to 104 atoms): 5,632 to 10,780 s each on 4 vCPUs (AMD EPYC).", "r²SCAN+rVV10 relaxation in VASP, 6 runs (96 to 104 atoms): 304 to 1,564 s each on 16 vCPUs (AMD EPYC, Intel Xeon).", "r²SCAN response to a field in VASP, 4 runs (96 to 104 atoms): 611 to 1,290 s each on 16 vCPUs (Intel Xeon).", "r²SCAN+rVV10 force constants in VASP, 4 runs (96 to 104 atoms): 527 to 1,431 s each on 16 vCPUs (AMD EPYC, Intel Xeon).", "r²SCAN+rVV10 elastic constants in VASP, 6 runs (96 to 104 atoms): 1,141 to 2,196 s each on 16 vCPUs (AMD EPYC, Intel Xeon).", "HSE06 levels in VASP, 4 runs (96 to 104 atoms): 120 to 244 s each on 16 vCPUs (AMD EPYC, Intel Xeon).", "r²SCAN optical spectrum in VASP, 4 runs (96 to 104 atoms): 581 to 606 s each on 16 vCPUs (AMD EPYC, Intel Xeon)."]}